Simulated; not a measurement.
{"formula": "HfAuAl", "space_group": "F-43m", "property": "relaxed structure and formation energy", "method": {"name": "r²SCAN", "program": "our DFT code", "known_error": "On alloys and other crystals with few anions or none in our tests, it missed measured formation enthalpies by 0.05 eV per atom and volumes by 1.5% on average. Its competing phases and elements may have used any of our builds. Put on one zero, their energies agreed within 0.13 meV per atom in nine of ten, but about one magnetic run in fifty ended in another state."}, "notes": ["A learned potential took the relaxation's first steps, and DFT finished it. No distortion of lower symmetry was looked for, except any that an order of spins or orbitals brings, so the crystal may be unstable against one.", "The values with spin–orbit coupling rest on a further run, with no atom moved. All the others leave it out. In our tests on six compounds, our DFT code and VASP differed by 0.01 eV per atom on average in the coupling's effect on the formation energy.", "The hull is built from a list of measured and predicted phases of these elements, in the same method. Most of those were relaxed by a learned potential and then loosely by DFT, which in a few left the potential's cell as it was.", "In our tests the cohesive energies of 22 transition metals missed by 0.4 eV per atom on average, and a compound carries its elements' errors in proportion.", "The formation energy is relative to hcp Hf, fcc Au and fcc Al.", "In an intermetallic compound, boride, carbide or silicide of a transition metal, the gap in r²SCAN can be too wide as well as too narrow."], "structure": {"cell": {"a": 6.25}, "sites": [["Hf", "4a", 0, 0, 0], ["Au", "4c", 0.25, 0.25, 0.25], ["Al", "4b", 0.5, 0.5, 0.5]], "relaxed_in": "r²SCAN", "before_relaxation": {"source": "a calculated one from the Alexandria database", "space_group": "F-43m", "cell": {"a": 6.28}, "sites": [["Hf", "4a", 0, 0, 0], ["Au", "4c", 0.25, 0.25, 0.25], ["Al", "4b", 0.5, 0.5, 0.5]]}}, "values": {"formation_energy_eV_per_atom": -0.6, "energy_above_hull_meV_per_atom": 26, "cohesive_energy_eV_per_atom": 5.06, "band_gap_eV": 0.82, "gap_is_direct": false, "least_direct_gap_eV": 0.99, "density_g_per_cm3": 10.95, "volume_Å3_per_atom": 20.34, "magnetic_order": "none", "formation_energy_with_spin_orbit_eV_per_atom": -0.655, "band_gap_with_spin_orbit_eV": 0.73, "least_direct_gap_with_spin_orbit_eV": 1.01, "dimensions_of_bonding": 3, "is_polar": false, "nearest_neighbours_Å": {"Au–Al": 2.71, "Hf–Au": 2.71}, "neighbours": {"Hf": "4 Au at 2.71 Å and 6 Al at 3.12 Å", "Au": "4 Hf at 2.71 Å and 4 Al at 2.71 Å", "Al": "4 Au at 2.71 Å and 6 Hf at 3.12 Å"}, "lowest_mixture_of_other_formulas": [{"formula": "Hf2AuAl3", "space_group": "R-3m", "share_of_atoms": 0.667, "formation_energy_eV_per_atom": -0.591, "structure_is_from": "the Materials Project"}, {"formula": "HfAu2", "space_group": "I4/mmm", "share_of_atoms": 0.333, "formation_energy_eV_per_atom": -0.596, "structure_is_from": "the Materials Project"}], "energy_above_that_mixture_meV_per_atom": -8}, "notes_on_the_results": {"notes": ["The crystal lies 26 meV per atom above another structure of this formula, one from our own calculations in space group P-62m. That structure has a formation energy of −0.626 eV per atom and 18.1 Å³ per atom, and is listed with 9 atoms in its primitive cell. On its own mesh of k-points, that structure's gap is zero in r²SCAN.", "No moments survive from a start with parallel spins.", "The band gap is indirect, from a point near k = (0.18, 0.18, 0) to X. The least direct gap lies at X. Here k is in the reciprocal axes of the conventional cell."]}, "run_times": {"relaxation_and_ground_state": ["The learned potential PET-MAD, first guess at the structure, which DFT may not use (3 atoms): 9 s on 4 vCPUs (AMD EPYC).", "Our DFT code, r²SCAN single point, 4 runs (3 atoms): from 3 s (864 k-points) to 6 s (5×5×5 k-mesh, spin-polarised) on 4 vCPUs (AMD EPYC), summing to 17 s.", "Our DFT code, r²SCAN relaxation (3 atoms, 7×7×7 k-mesh, 3 steps): 3 s on 4 vCPUs (AMD EPYC).", "Our DFT code, r²SCAN single point with band energies, 2 runs (3 atoms, 7×7×7 k-mesh): 4 s (bands at 74 k-points) and 4 s (bands at 12 k-points) on 4 vCPUs (AMD EPYC).", "Our DFT code, r²SCAN+SOC single point with band energies (3 atoms, 6×6×6 k-mesh, bands at 9 k-points): 6 s on 4 vCPUs (AMD EPYC).", "Together these used 2.9 vCPU-minutes."]}}